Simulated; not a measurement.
{"step": "Al(CH3)2I* → Al(CH3)2* + I*", "face": "Cu(111)", "about": "Part of a network of reactions for the thermal atomic layer deposition of Cu on itself. The slab was cut from the crystal at rev-vdW-DF2's lattice (a = 3.608 Å), and is 6.2 Å thick, with its lowest 50% of atoms held. In rev-vdW-DF2's tests of this slab with Cl, CO and an adatom, a finer k-mesh than the energies' moved an energy of adsorption by up to 0.02 eV (1.4%), a wider cell (where the site was the same) by 0.03 eV (2.2%), and more held layers by 0.04 eV (3.0%), where the percentages are of those energies' mean size.", "method": "Plane-wave PAW DFT in our DFT code. rev-vdW-DF2 made the structures and vibrations, from starts that learned potentials proposed, and r²SCAN+rVV10, optB88-vdW and RPBE are single points on those structures. optB88-vdW is close kin to rev-vdW-DF2, so their agreement shows little, and RPBE has no dispersion, so it binds large fragments too weakly. A star marks what is adsorbed. Each fragment is alone in its cell on a clean face, where a film that grows is crowded and rough. Energies are electronic, with no zero-point energy unless they say so. The slab is Cu64, with its lowest 32 atoms held, in a cell of 0.90 nm² by 22.5 Å, with a dipole correction. Its k-mesh is 2×2 shifted for structures and 4×4 shifted for energies, which are extrapolated from a Gaussian smearing of 0.2 eV. Each energy had a search for lower electronic states. rev-vdW-DF2's also tested for a magnet, and the other methods have spin only where it found one. Wavenumbers are with the slab held still, so by the reduced mass the stretch of a bond to one of its atoms is too low, by up to about half where that atom is much the lighter. Reactants and products are each at their lowest found, and apart, from runs that aren't among those timed here. Free molecules and solids were relaxed in rev-vdW-DF2 too, in cells and meshes of their own, and each method has one cutoff for them and the slab. Atoms count as bonded within 1.22 times the sum of their covalent radii plus 0.1 Å, and hollows of different stacking aren't told apart.", "search": "The learned potential PET-MAD began 18 scans and 40 guesses with the bonds half made, and refined the lowest, which it also tried at 24 other places. Another learned potential climbed from 32 copies of the lowest tops. DFT tried 3 of the lowest paths, and a lower one may exist. Moves between sites and conformers are taken to be faster than the step. One calculator jumped between all these structures, which is the likely cause of any warning on its trajectory's energy.", "known_errors": ["Against 15 barriers of small molecules on Ru, Rh, Ir and NiAl, derived from measurements (three are those of functionals that match molecular beams, one of them RPBE), the mean absolute error was 0.41 eV (46% of the mean size) in rev-vdW-DF2, 0.50 (55%) in r²SCAN+rVV10, 0.35 (39%) in optB88-vdW and 0.16 (18%) in RPBE. On average rev-vdW-DF2 put the 7 from the gas 0.56 eV (77%) too low, the 5 splittings on the surface 0.29 eV (31%) too low and the 3 recombinations 0.28 eV (22%) too high. In rev-vdW-DF2, 29 differences between them of over 0.2 eV (0.87 on average) were 58% off, and 86% had the right sign. So rev-vdW-DF2 missed our pass mark (0.2 eV and 25%, with differences under 50% off and 85% right in sign). RPBE met it. Trends between faces are barely tested. No measured case had a halogen, a precursor or a large ligand, or was on Mo or a silicide.", "In all 26 whole reactions that were checked against tabulated enthalpies (of metal halides, carbonyls and RuO₄), all four methods put the way from the gaseous precursor to the film too far uphill, by a mean 1.6 to 1.9 eV a molecule (47% to 57% of the mean size). Their spread doesn't show this error, and how it's shared among the steps is unknown.", "A random 162 steps were searched again on PET-MAD alone, about three times as hard and from another seed. In rev-vdW-DF2 its top was over 0.1 eV lower (about 14% of a typical barrier) in 24, and that much higher in 11. Only 10 of the lower ones were converged saddles that lead to the products, and those were at most 0.5 eV lower.", "As a test of the program alone, VASP made r²SCAN+rVV10 single points on the same structures for 1099 steps of smaller fragments without spin. Its barriers differed from our DFT code's by a mean 0.004 eV (0.6% of their mean size), and by at most 0.03."], "outcome": "In DFT a rough band between a minimum of the reactants and one of the products showed no saddle above both, so the top is the highest minimum on it.", "top_above_the_reactants_eV": {"rev-vdW-DF2": 0.08, "r²SCAN+rVV10": 0.07, "optB88-vdW": 0.07, "RPBE": 0.06, "range": "0.02 eV, of values near zero (0.01 eV without RPBE)"}, "top_above_the_free_molecule_eV": {"rev-vdW-DF2": -1.57, "r²SCAN+rVV10": -1.97, "optB88-vdW": -1.59, "RPBE": -0.42, "range": "1.55 eV, 112% of their mean size (0.40 eV without RPBE)", "signs": "agree"}, "reaction_energy_eV": {"rev-vdW-DF2": 0.11, "r²SCAN+rVV10": 0.09, "optB88-vdW": 0.12, "RPBE": 0.04, "range": "0.08 eV, of values near zero (0.03 eV without RPBE)", "signs": "agree"}, "rates": {"about": "By transition-state theory, at kT/h over the highest in free energy of the top and the two sides, with no tunnelling, diffusion or count of equivalent paths. Where two fragments meet, a constant is per site, and is to be multiplied by both coverages. The adsorbate's atoms vibrate harmonically on a rigid slab, with imaginary modes and those under 50 cm⁻¹ raised to that, which understates the entropy of what is loosely bound.", "°C": [200, 300, 400], "forward": {"rev-vdW-DF2_zero_point_change_to_the_top_eV": -0.02, "rev-vdW-DF2_prefactor_over_the_top_at_300_°C_per_s": "1.1e+14", "log10_rate_constant_per_s": {"rev-vdW-DF2": [12.9, 13.1, 13.1], "r²SCAN+rVV10": [13.0, 13.1, 13.1], "optB88-vdW": [12.7, 13.1, 13.1], "RPBE": [13.0, 13.1, 13.1], "range": [0.3, 0.0, 0.0], "range_without_RPBE": [0.3, 0.0, 0.0]}}, "backward": {"rev-vdW-DF2_zero_point_change_to_the_top_eV": 0.0, "rev-vdW-DF2_prefactor_over_the_top_at_300_°C_per_s": "1.4e+13", "log10_rate_constant_per_s": {"rev-vdW-DF2": [13.0, 13.0, 12.9], "r²SCAN+rVV10": [12.9, 12.8, 12.8], "optB88-vdW": [13.0, 13.1, 13.0], "RPBE": [12.3, 12.4, 12.4], "range": [0.7, 0.7, 0.6], "range_without_RPBE": [0.1, 0.3, 0.2]}}, "from_the_gas": {"about": "Of an ideal gas that is trapped at every collision, and then either leaves or takes this step, on 15 sites a nm².", "collisions_per_site_and_s_at_10_Pa": [6000.0, 5400.0, 5000.0], "log10_chance_per_collision": {"rev-vdW-DF2": [0.0, 0.0, 0.0], "r²SCAN+rVV10": [0.0, 0.0, 0.0], "optB88-vdW": [0.0, 0.0, 0.0], "RPBE": [-0.1, -0.4, -0.7], "range": [0.1, 0.4, 0.7], "range_without_RPBE": [0.0, 0.0, 0.0]}}}, "in_rev-vdW-DF2": {"apart": {"Al(CH3)2I*": "Al to 3 Cu; I to 3 Cu", "Al(CH3)2*": "Al to 3 Cu", "I*": "I to 3 Cu"}, "along_the_path": {"before": {"eV_against_the_top_on_the_structures_mesh": -0.07, "parting_Al1–I10_Å": 3.04, "bonded": "Al to 3 Cu; I to 3 Cu"}, "top": {"eV_against_the_top_on_the_structures_mesh": 0.0, "parting_Al1–I10_Å": 4.49, "bonded": "Al to 3 Cu; I to 3 Cu"}, "after": {"eV_against_the_top_on_the_structures_mesh": 0.0, "parting_Al1–I10_Å": 4.49, "bonded": "Al to 3 Cu; I to 3 Cu"}}, "at_the_top": {"bonds_to_the_slab_Å": {"Al1–Cu(s)": [2.59, 2.59, 2.62], "I10–Cu(s)": [2.68, 2.68, 2.71]}, "own_bonds_Å": {"Al1–C2": 1.98, "Al1–C6": 1.98}, "bader_charge_e": 0.24, "bader_charges_e": {"Al1": 1.92, "C2": -0.71, "C6": -0.7, "I10": -0.27}, "work_function_eV": {"clean": 5.02, "with_it": 4.77}, "d_band_centre_of_the_bonded_atoms_when_clean_eV": -2.44, "largest_move_of_a_slab_atom_Å": 0.08, "wavenumbers_cm-1": "14i 34 40 41 44 49 59 94 107 134 140 210 546 559 569 613 637 713 1147 1158 1370 1380 1384 1396 2908 2913 2980 2984 3003 3005", "structure_Å": "Al1 0.00 0.00 2.16; C2 -1.62 -0.48 3.19; H3 -2.55 -0.63 2.62; H4 -1.41 -1.42 3.74; H5 -1.79 0.32 3.93; C6 1.62 0.32 3.25; H7 2.42 0.87 2.75; H8 1.33 0.87 4.16; H9 2.03 -0.65 3.57; I10 -0.04 -4.49 2.27; Cu(s) -1.31 -0.72 0.01; Cu(s) -0.05 1.47 0.02; Cu(s) 1.22 -0.73 -0.01; Cu(s) -1.36 -5.17 0.04; Cu(s) 1.26 -5.17 0.03; Cu(s) -0.04 -2.91 0.07"}}, "notes": ["No barrier was sought between the gas and its adsorbed state.", "In rev-vdW-DF2, optB88-vdW the top lies below the reactants or the products, so the barrier is only the rise to the higher of those."], "run_times": ["a search for a fragment's poses with the learned potential PET-MAD (74 atoms): 416 s on 16 vCPUs (Intel Xeon).", "a search for a step's saddles with the learned potential PET-MAD (74 atoms): 733 s on 16 vCPUs (Intel Xeon).", "rev-vdW-DF2 search for a saddle and its ends in our DFT code, with the learned potential PET-MAD choosing the steps, 2 runs (74 atoms): 339 to 1,849 s each on 16 vCPUs (AMD EPYC, Intel Xeon).", "rev-vdW-DF2 relaxation of a slab in our DFT code (64 atoms): 33 s on 16 vCPUs (AMD EPYC).", "rev-vdW-DF2 single point on a slab in our DFT code, with a search for lower electronic states, 3 runs (64 to 74 atoms): 61 to 339 s each on 16 vCPUs (AMD EPYC, Intel Xeon).", "r²SCAN+rVV10 single point on a slab in our DFT code, with a search for lower electronic states, 2 runs (64 to 74 atoms): 156 to 660 s each on 16 vCPUs (AMD EPYC, Intel Xeon).", "optB88-vdW single point on a slab in our DFT code, with a search for lower electronic states, 2 runs (64 to 74 atoms): 51 to 83 s each on 16 vCPUs (AMD EPYC, Intel Xeon).", "RPBE single point on a slab in our DFT code, with a search for lower electronic states, 2 runs (64 to 74 atoms): 42 to 66 s each on 16 vCPUs (AMD EPYC).", "searches for saddles and their ends with a learned potential, and not DFT (74 atoms): 17 s on one shared H100.", "rev-vdW-DF2 force constants of an adsorbate by finite differences in our DFT code, 2 runs (74 atoms): 418 to 826 s each on 16 vCPUs (AMD EPYC, Intel Xeon)."]}